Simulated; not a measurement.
{"formula": "TiCrSi", "space_group": "P4/nmm", "property": "altermagnetism and spin splitting", "method": {"name": "r²SCAN", "program": "dft", "known_error": "Its classing of a given order agreed with a second analysis for all 137 antiferromagnets in our tests, so it is as sure as the calculated order and structure."}, "notes": ["In the calculated order, spins are opposed in all of the Cr–Cr pairs at 2.52 Å and in none at 3.57 Å. The real crystal's pattern can be another.", "The remaining notes are on the crystal's structure and ground state.", "r²SCAN puts the magnetic metals Cr, Fe and Co too low in energy beside many of their compounds, so one that has been made can seem unstable, most of all where that element is among its competing phases.", "r²SCAN can give a metal moments that are too large, or that the real one lacks, and can choose the wrong order.", "r²SCAN's large moments on Cr made several metals' volumes over 5% too large in our tests."], "caution": "The crystal's structure or ground state is in some doubt; see the notes after the results.", "structure": {"origin_choice": 2, "cell": {"a": 3.567, "c": 6.799}, "sites": [["Ti", "2c", 0.25, 0.25, 0.3563], ["Cr", "2a", 0.75, 0.25, 0], ["Si", "2c", 0.25, 0.25, 0.7363]], "relaxed_in": "r²SCAN", "starting_structure": "a calculated one from the Alexandria database"}, "values": {"is_altermagnet": false, "largest_spin_moment_within_a_sphere_μB": 2.51}, "ground_state": {"method": "r²SCAN", "program": "dft", "energy_above_hull_meV_per_atom": 27, "magnetic_order": "antiferromagnetic"}, "notes_on_the_results": {"notes": ["It isn't an altermagnet, since a translation takes one spin's atoms to the other's, which makes the two spins' bands the same at every k-point. None of the orders that were searched is one.", "The remaining notes are on the crystal's structure and ground state.", "Another structure of this formula, one built by analogy with a form of HfCrSi, in space group Pnma, lies 17 meV per atom below the crystal."]}}